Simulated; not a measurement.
{"formula": "RbLaIn2Cl6", "space_group": "R3", "property": "orbital make-up of the electronic states", "method": {"name": "r²SCAN+rVV10, with Löwdin's projections of the states", "program": "our DFT code", "known_error": "In our tests on 61 crystals, our DFT code and VASP agreed within 0.05 eV on a centre and 1 point on a share nine times in ten, but another choice of orbitals often changes a share by 10 to 60% of itself, and typically moves a centre by 0.1 eV, or by 0.3 for an early metal's d and 0.7 for a metal's p."}, "notes": ["Our DFT code projects the states on free atoms' orbitals, made orthogonal by Löwdin's method, and our own script averages over energy, so counts and shares are approximate.", "A shell's centre is the mean energy of the middle 80% of its filled states, over all its element's atoms, and its marks are the means around their 10% and 90% points. Its count includes its share of the bonds, so a formally empty shell has one too.", "Energies are from the valence-band top, and states are counted down to −12 eV, or −17 for Rb 4p, La 5d, In 5s, In 5p and Cl 3p. A shell may have gaps between its marks, so its centre is a mean and needn't be a level. Weight in a distant band can pull a mark far out, and the centre too.", "The shares of the highest filled and the lowest empty state are means over any states that are degenerate with them. Those within 0.3 eV can differ, since a flatter band nearby can outweigh that state.", "The rest of the states lies in shells that aren't named, such as most elements' outer s, or in no orbital, as between the atoms. Most metals' empty p shells aren't projected on, so their neighbours' counts and shares take in part of that weight.", "The d shell of La is wide enough to take in part of the neighbours' states, so its weight in the filled states can be too high.", "The f shell of La is empty in the free atom, so its count is mixed in from other states, and its weight in the filled states depends much on the projection.", "r²SCAN puts the empty f levels of La too low, so their share of the lowest empty states can be too high.", "These states are calculated without spin–orbit coupling, which would split In 5p and Rb 4p.", "The remaining notes are on the crystal's structure and ground state.", "The gap of a halide in r²SCAN+rVV10 is typically 25 to 35% too narrow, by our tests."], "caution": "The crystal's structure or ground state is in some doubt; see the notes after the results.", "structure": {"cell": {"a": 8.09, "c": 17.331}, "sites": [["Rb", "3a", 0, 0, 0], ["La", "3a", 0, 0, 0.47], ["In", "3a", 0, 0, 0.2368], ["In", "3a", 0, 0, 0.754], ["Cl", "9b", 0.0109, 0.7521, 0.3586], ["Cl", "9b", -0.0079, 0.3987, 0.2044]], "relaxed_in": "r²SCAN+rVV10", "starting_structure": "a calculated one from the Alexandria database"}, "values": {"filled_shells": {"Rb 4p": {"electrons_per_atom": 6.0, "centre_eV": -9.7, "lower_mark_eV": -9.7, "upper_mark_eV": -9.7}, "La 5d": {"electrons_per_atom": 1.5, "centre_eV": null, "lower_mark_eV": null, "upper_mark_eV": -2.0}, "La 4f": {"electrons_per_atom": 0.2, "centre_eV": -2.12, "lower_mark_eV": -3.0, "upper_mark_eV": -0.7}, "In 5s": {"electrons_per_atom": 1.9, "centre_eV": -1.87, "lower_mark_eV": -4.5, "upper_mark_eV": -0.1}, "In 5p": {"electrons_per_atom": 0.8, "centre_eV": null, "lower_mark_eV": null, "upper_mark_eV": -1.1}, "Cl 3p": {"electrons_per_atom": 5.5, "centre_eV": -2.44, "lower_mark_eV": -3.5, "upper_mark_eV": -1.6}}, "shares_within_0.3_eV_of_the_valence_band_top_percent": {"In 5s": 53, "Cl 3p": 37, "In 5p": 5, "La 5d": 2, "La 4f": 1, "the rest": 2}, "shares_within_0.3_eV_of_the_conduction_band_bottom_percent": {"La 4f": 92, "In 5p": 3, "Cl 3p": 1, "La 5d": 1, "the rest": 2}, "shares_of_the_highest_filled_state_percent": {"In 5s": 51, "Cl 3p": 39, "In 5p": 7, "La 5d": 1, "La 4f": 1, "the rest": 1}, "shares_of_the_lowest_empty_state_percent": {"La 4f": 65, "In 5p": 23, "La 5d": 3, "Cl 3p": 2, "the rest": 7}}, "ground_state": {"method": "r²SCAN+rVV10", "program": "our DFT code", "energy_above_hull_meV_per_atom": 94, "magnetic_order": "none"}, "notes_on_the_results": {"notes": ["Part of La 5d lies far down, among the s bands, which pull its lower mark down to −14.6 eV, and can pull its centre too, which comes out at −4.48 eV, so neither is given as a value.", "Part of In 5p lies far down, among the s bands, which pull its lower mark down to −14.9 eV, and can pull its centre too, which comes out at −4.68 eV, so neither is given as a value.", "The highest energy at which Rb 4p holds most of the states is −9.66 eV, and the next band begins 5.05 eV above that.", "The remaining notes are on the crystal's structure and ground state.", "The crystal's relaxation moved far from the starting structure."]}, "run_times": {"this_property": ["Our DFT code, r²SCAN+rVV10 single point with density of states (10 atoms, 4×4×4 k-mesh, 9×9×9 k-mesh for the density of states): 46 s on 16 vCPUs (Intel Xeon)."]}}